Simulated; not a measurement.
{"material": "amorphous P₁₁Si₇Se₈₂", "family": "infrared chalcogenide glasses", "design": {"base": "Se", "second": "P", "second_percent": 11, "third": "Si", "third_percent": 7, "fourth": null, "fourth_percent": 0}, "nominal_atomic_percent": {"P": 11.0, "Se": 82.0, "Si": 7.0}, "method": "A learned potential (a NEP) cooled 6 melts of about 100 atoms (starting temperature 1200 K) at 0.7 K/ps, under 0.3 GPa, and another, PET-MAD, annealed them. r²SCAN+rVV10 then relaxed each glass's atoms and volume at 0 K. The melts were cooled under a load, which was chosen to bring six trial glasses near their measured densities. So fast a quench leaves more disorder than a real glass has, and the composition may really crystallise or unmix. VASP then calculated the cells in r²SCAN+rVV10 at one k-point, without spin. A cell counts as relaxed if no force is over 0.15 eV/Å. A learned potential proposes how the ions follow a strain or a field, and directions in which it slides are pinned. That can leave one cell's modulus a fifth too high. The moduli are Voigt's averages, an upper bound. Neighbours are counted within 0.4 Å of the sum of their covalent radii but not across four-membered rings, and their means are over the atoms. The mean bond length averages each kind of bond's median. The formation energy is from the elements' crystals and molecules, whose runs had their own cutoff and k-meshes, with no correction. The electrons' responses are plain r²SCAN's. The spectrum is of independent electrons on a finer mesh, with the empty bands raised by HSE06's shift. Tauc's line is fitted where α is 100,000 to 400,000 per cm. The index is at 1550 nm, from that spectrum alone. The index leaves out the defects' absorption, below the Tauc gap or under 0.25 eV in r²SCAN. A nearly gapless cell's index can be a fifth from the others'.", "check_against_measurements": {"summary": "Against measurements on chalcogenide films and glasses, this method's mean error, and its root-mean-square error in a change, were: density 3% low and 4% (32 cases, and 1 with no value); Young's modulus 14% low and 20% (32 cases); index 7% high and 11% (18 cases); dielectric constant κ 4% high and 24% (8 cases, and 2 with no value); Tauc gap 22% low and 29% (27 cases). Over amorphous materials of all sorts, they were 1% high and 2% for 50 bond lengths, and 1% high and 13% for 53 coordination numbers. Between like materials the Tauc gap did no better than predicting no change. There were too few cases to judge dielectric constant κ. No formation energy or thermal conductivity was compared.", "properties": {"density": {"bar": "met", "least_change_taken_as_resolved": "10%"}, "Young's modulus": {"bar": "missed, with an error in a change of 20%, against a bar of 13% and 44% for predicting no change", "least_change_taken_as_resolved": "22%"}, "refractive index": {"bar": "missed, with an error in a change of 11%, against a bar of 3.5% and 22% for predicting no change", "least_change_taken_as_resolved": "13%"}, "mean bond length": {"bar": "missed, with an error in a change of 2.7% among films, against a bar of 2% and 22% for predicting no change", "least_change_taken_as_resolved": "4%"}, "mean coordination number": {"bar": "missed, with an error in a change of 13% (15% among films), against a bar of 10% and 69% for predicting no change", "least_change_taken_as_resolved": "17%"}}, "failed": {"Tauc gap, between like materials": "an error in a change of 29%, against a bar of 9% and 24% for predicting no change"}}, "remarks": ["Tauc's line is fitted to the cells' mean r²SCAN spectrum of independent electrons, raised by that much, where α is 100,000 to 400,000 cm⁻¹."], "density_g_per_cm3": {"mean": 3.886, "standard_error": 0.016, "cells": 6}, "youngs_modulus_gpa": {"mean": 12.505, "standard_error": 0.752, "cells": 6}, "refractive_index": {"mean": 2.565, "standard_error": 0.035, "cells": 4}, "static_dielectric_constant": {"mean": 9.067, "standard_error": 0.91, "cells": 4}, "tauc_gap_ev": {"mean": 1.593, "standard_error": 0.071, "cells": 4}, "mean_coordination": {"mean": 2.26, "standard_error": 0.005, "cells": 6}, "mean_bond_length_angstrom": {"mean": 2.323, "standard_error": 0.001, "cells": 6}, "formation_energy_ev_per_atom": {"mean": -0.029, "standard_error": 0.002, "cells": 6}, "reuss_lower_bound_on_youngs_modulus_gpa": 10.136, "neighbours": {"P": {"P": {"number": 0.091, "median_distance_angstrom": 2.22}, "Se": {"number": 3.273, "median_distance_angstrom": 2.292}}, "Se": {"P": {"number": 0.438, "median_distance_angstrom": 2.292}, "Se": {"number": 1.185, "median_distance_angstrom": 2.364}, "Si": {"number": 0.341, "median_distance_angstrom": 2.291}}, "Si": {"Se": {"number": 4.0, "median_distance_angstrom": 2.291}}}, "spectrum": {"note": "Near and below the gap it includes the defect states that so fast a quench leaves.", "photon_energy_ev": [0.6, 1.1, 1.6, 2.1, 2.6, 3.1, 3.6, 4.1, 4.6], "epsilon_2": [0.0, 0.0, 0.196, 1.489, 3.762, 5.817, 6.861, 7.126, 6.772]}, "notes_on_the_results": {"remarks": ["HSE06's highest filled and lowest empty levels at Γ, which may be a defect's, lie 1.37, 1.84, 1.93, 1.46 eV apart in the cells. It puts the six levels on each side of the gap 0.60 eV further apart, on average, than r²SCAN does.", "The cells' own indices are 2.625, 2.508, 2.498, 2.626, and those cells' mean density is 3.894 g/cm³."]}, "run_times": ["melt and quench on a learned NEP in LAMMPS, and an anneal on PET-MAD-S 1.6, 6 runs (97 to 104 atoms): 789 to 970 s each on 4 vCPUs (AMD EPYC, Intel Xeon).", "r²SCAN+rVV10 relaxation in VASP, 6 runs (97 to 104 atoms): 658 to 3,155 s each on 16 vCPUs (AMD EPYC, Intel Xeon).", "r²SCAN response to a field in VASP, 4 runs (97 to 104 atoms): 1,077 to 1,820 s each on 16 vCPUs (AMD EPYC, Intel Xeon).", "r²SCAN+rVV10 force constants in VASP, 4 runs (97 to 104 atoms): 521 to 812 s each on 16 vCPUs (AMD EPYC, Intel Xeon).", "r²SCAN+rVV10 elastic constants in VASP, 6 runs (97 to 104 atoms): 768 to 1,365 s each on 16 vCPUs (AMD EPYC, Intel Xeon).", "HSE06 levels in VASP, 4 runs (97 to 104 atoms): 197 to 277 s each on 16 vCPUs (AMD EPYC, Intel Xeon).", "r²SCAN optical spectrum in VASP, 4 runs (97 to 104 atoms): 399 to 633 s each on 16 vCPUs (AMD EPYC, Intel Xeon)."]}